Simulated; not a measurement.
{"formula": "K4SnO4", "space_group": "P-1", "property": "surface energy and band edges", "of": {"face": "(1 0 1)", "termination": "K, with K at 0.38 Å and O at 0.48 Å beneath it as cut"}, "method": {"name": "r²SCAN on a slab, with HSE06 for the band edges that are marked so", "program": "dft", "known_error": "In our tests on ten faces, ionisation energies were on average 0.4 eV off in HSE06 and 0.8 in r²SCAN, and up to 1.1 and 1.7 too low (MgO), and seven faces' affinities 0.3 and 0.4 eV off on average, and up to 0.9 and 1.2; the surface energy is untested."}, "notes": ["The band edges are the crystal's own, and leave out the face's states in the gap.", "The cut breaks 17.2 K–O (2.64 to 3.17 Å) bonds per nm², for the two new faces together.", "The slab is bare and stoichiometric. A learned potential (PET-OMat) chose its cut and starting positions, from which r²SCAN relaxed it, with its middle held. A reconstruction may have been missed.", "The values leave out spin–orbit coupling.", "The remaining notes are on the crystal's structure and ground state.", "The gap in r²SCAN is typically 20 to 30% too narrow, by our tests."], "caution": "Some of these results are doubtful; see the notes after them.", "values": {"surface_energy_J_per_m2": 0.36, "ionisation_energy_eV": 3.53, "electron_affinity_eV": 0.55, "ionisation_energy_hse06_eV": 4.27, "electron_affinity_hse06_eV": 0.27, "gap_at_face_eV": 2.82, "empty_surface_states_below_conduction_bottom_eV": 0.16, "tensile_surface_stress_averaged_over_directions_N_per_m": 0.3, "outer_atoms_move_out_from_slab_middle_A": {"K": -0.08}}, "structure": {"cell": {"a": 6.502, "b": 6.516, "c": 9.736, "alpha": 71.77, "beta": 79.76, "gamma": 67.15}, "sites": [["K", "2i", 0.2224, 0.4604, 0.1157], ["K", "2i", 0.2417, 0.2622, 0.5258], ["K", "2i", 0.2573, 0.9129, 0.3314], ["K", "2i", 0.2746, 0.0112, 0.9409], ["Sn", "2i", 0.2785, 0.6549, 0.7467], ["O", "2i", 0.0327, 0.7964, 0.8787], ["O", "2i", 0.1324, 0.66, 0.585], ["O", "2i", 0.4641, 0.3419, 0.8544], ["O", "2i", 0.4679, 0.8468, 0.6921]], "relaxed_in": "r²SCAN", "starting_structure": "a measured one from the Crystallography Open Database", "slab": {"atoms": 72, "thickness_A": 20.7, "surface_cell": {"a": 6.52, "b": 10.7, "gamma": 87.2}}}, "ground_state": {"method": "r²SCAN", "program": "dft", "energy_above_hull_meV_per_atom": 0, "magnetic_order": "none"}, "notes_on_the_results": {"notes": ["The lowest of the face's empty states lies only 0.71 eV under the vacuum level, and so may reach well outside the face."]}, "run_times": {"this_property": ["The learned potential PET-OMat, first guess at the structure, which DFT may not use (18 atoms): 11 s on 4 vCPUs (AMD EPYC).", "The learned potential PET-OMat, screening and relaxations of candidate slabs, 3 runs (at most 128 atoms): from 2.1 min (1 face) to 10 min (20 faces) on 16 vCPUs, summing to 15 min.", "r²SCAN relaxation in a fixed cell (54 atoms, 6 k-points, cell with vacuum, 6 steps): 4 s on one H100 GPU.", "r²SCAN single point, 3 runs: from 16 s (18 atoms, 40 k-points) to 64 s (54 atoms, 8 k-points, cell with vacuum) on 4 vCPUs (Intel Xeon), summing to 2.3 min.", "r²SCAN relaxation in a fixed cell, 7 runs (cell with vacuum): from 56 s (72 atoms, 6 k-points, 4 steps) to 8.4 min (144 atoms, 4 k-points, 13 steps) on 16 vCPUs, summing to 25 min.", "r²SCAN single point, 10 runs: from 11 s (54 atoms, 4 k-points, cell with vacuum) to 4.1 min (144 atoms, 9 k-points, cell with vacuum) on 16 vCPUs, summing to 17 min.", "r²SCAN single point (18 atoms, 40 k-points): 19 s on 4 vCPUs (Intel Xeon).", "r²SCAN single point with band energies, 4 runs (cell with vacuum): from 46 s (72 atoms, 8 k-points, bands at 17 k-points) to 6.5 min (144 atoms, 9 k-points, bands at 14 k-points) on 16 vCPUs, summing to 18 min.", "r²SCAN single point with band energies, 2 runs (18 atoms, bands at 1 k-point): 13 s (24 k-points) and 16 s (32 k-points) on 4 vCPUs (Intel Xeon).", "HSE06 single point with band energies (18 atoms, 32 k-points, bands at 1 k-point): 25 s on 16 vCPUs (Intel Xeon).", "HSE06 single point, 2 runs (4 k-points, cell with vacuum): 99 s (54 atoms) and 12 min (90 atoms) on 16 vCPUs (Intel Xeon).", "Together these used 24 vCPU-hours and 4 s of an H100.", "These runs were for 4 cuts of its faces together."]}}